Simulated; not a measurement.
{"formula": "Tl6SI4", "space_group": "P4/mnc", "property": "an insulator's quasiparticle gap, as photoemission measures it", "method": {"name": "G₀W₀, starting from the crystal as relaxed in r²SCAN+rVV10", "program": "dft", "settings": {"start": "r²SCAN"}, "as_run": ["G₀W₀ from r²SCAN, by the DFT code, on the structure that r²SCAN+rVV10 relaxed in the DFT code, with the screening's full dependence on frequency and without spin–orbit coupling or phonons."], "by_quantity": ["band gap, least direct gap: G₀W₀ from r²SCAN"], "in_general": "One step of many-body perturbation theory corrects a starting functional's band edges for screened exchange and correlation. Excitons, phonons and spin–orbit coupling, which usually lower absorption edges, are left out. Started from r²SCAN it averaged 0.1 eV above 24 simple solids' measured gaps, and started from HSE06 0.3, scattering by 0.2. From r²SCAN, shallow filled d levels left gaps too narrow, by 1.4 eV in CuCl and 0.5 in ZnO, probably partly because our basis is incomplete. The DFT code calculates the quasiparticle levels. Our own scripts extrapolate them in plane waves and k-points, interpolate the corrections onto the crystal's denser bands, and for heavy atoms may estimate spin–orbit coupling from its effect in r²SCAN."}, "notes": ["G₀W₀ from r²SCAN, by the DFT code, on the structure that r²SCAN+rVV10 relaxed in the DFT code, with the screening's full dependence on frequency and without spin–orbit coupling or phonons."], "values": {"band_gap_by_G₀W₀_from_r²SCAN_in_eV": 2.61, "least_direct_gap_by_G₀W₀_from_r²SCAN_in_eV": 2.61, "excess_of_the_least_direct_gap_over_the_band_gap_by_G₀W₀_from_r²SCAN_in_eV": 0}, "structure": {"cell": {"a": 9.123, "c": 9.635}, "sites": [["Tl", "4e", 0, 0, 0.2999], ["Tl", "8h", 0.1086, 0.3106, 0], ["S", "2a", 0, 0, 0], ["I", "8g", 0.1623, 0.6623, 0.25]], "relaxed_in": "r²SCAN+rVV10", "starting_structure": "a measured one from the Crystallography Open Database"}, "notes_on_the_results": {"notes": ["Band gap by G₀W₀: 2.61 eV, direct, at Γ.", "In r²SCAN without rVV10, G₀W₀'s two edge states lie 1.80 eV apart. With bare exact exchange in place of r²SCAN's exchange and correlation they would lie 6.5 eV apart, so screening takes back 3.9 eV. The quasiparticles' weights Z are 0.78 at the top and 0.81 at the bottom.", "Convergence: 8 k-points, with the screening and the empty bands cut off at 100 eV, give an unconverged 2.34 eV. Extrapolating the mesh, from 4 and 8 points, changes that by +0.02 eV. Extrapolating the basis, by runs with harder PAW files and cutoffs of up to 260 eV on a coarser mesh, and by a remainder that is fitted to higher cutoffs in small cells, changes it by +0.25 eV. The numerical error is about ±0.06 eV, mostly from the basis.", "Spin–orbit coupling narrows r²SCAN's gap by 0.24 eV, and with its effect on each edge G₀W₀ would give about 2.36 eV."], "on_the_method": {"caveats": ["The numerical error is about ±0.06 eV, mostly from the basis."], "uncertainty_of_the_calculation": {"band gap": "0.06 eV"}}}, "run_times": {"this_calculation": ["G₀W₀@r²SCAN quasiparticle energies with their ground state, 3 runs (22 atoms): from 51 s (8 k-points, 1,973 bands, 100 eV screening cutoff) to 75 s (1 k-point, 4,059 bands, 165 eV screening cutoff) on 16 vCPUs, summing to 3.1 min.", "G₀W₀@r²SCAN quasiparticle energies with their ground state, 2 runs (22 atoms, 1 k-point): 27 s (1,973 bands, 100 eV screening cutoff) and 49 s (2,159 bands, 105 eV screening cutoff) on 4 vCPUs (AMD EPYC).", "G₀W₀@r²SCAN quasiparticle energies with their ground state (22 atoms, 1 k-point, 7,833 bands, 260 eV screening cutoff): 3.9 min on 60 vCPUs (AMD EPYC).", "r²SCAN+rVV10 single point with band energies (22 atoms, 3×3×3 k-mesh, bands at 1 k-point): 10 s on 4 vCPUs (AMD EPYC).", "r²SCAN single point, 2 runs (22 atoms): 11 s (3×3×3 k-mesh) and 16 s (54 k-points) on 4 vCPUs (AMD EPYC).", "r²SCAN single point with band energies (22 atoms, 3×3×3 k-mesh, bands at 52 k-points): 24 s on 16 vCPUs (Intel Xeon).", "r²SCAN single point with band energies (22 atoms, 3×3×3 k-mesh, bands at 5 k-points): 11 s on 4 vCPUs (AMD EPYC).", "r²SCAN+SOC single point with band energies (22 atoms, 3×3×3 k-mesh, with a search for the band edges over many further k-points): 33 s on 16 vCPUs (Intel Xeon).", "Together these used 5.1 vCPU-hours."]}}